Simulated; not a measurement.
{"formula": "MnH2P2O7", "space_group": "C2/c", "property": "Bader charges", "method": {"name": "r²SCAN+U (U = 1.7 eV on Mn), with Bader's analysis of the density", "program": "our DFT code", "known_error": "In our tests on over 100 crystals, our DFT code's and VASP's mean charges of an element differed by 0.01 e in the median, and by about 0.3 e at most, in perchlorates, where our DFT code's match a calculation with all the electrons."}, "notes": ["Sites are numbered by element in the order of the structure's list, and are given only where an element's atoms differ by 0.05 e or more.", "A Bader charge is not an oxidation state: in a salt it's usually smaller, and in an alloy it also counts how the atoms share the space.", "Our own script averages the atoms' charges, and gives any maximum of the density on a bond between two like atoms of a non-metal or metalloid to those atoms.", "The remaining notes are on the crystal's structure and ground state.", "In our tests on oxides of divalent Mn or Ni, the gap in r²SCAN with a U was mostly too narrow, by up to 1.8 eV.", "r²SCAN+U can choose the wrong magnetic order, or give one to a crystal that really has none."], "values": {"mean_charges_e": {"Mn": 1.65, "H": 0.67, "P": 3.88, "O": -1.54}, "charges_of_unlike_sites_e": {"O1": -1.6, "O2": -1.56, "O3": -1.48, "O4": -1.54}, "mean_basin_volumes_Å3": {"Mn": 10.3, "H": 1.3, "P": 2.9, "O": 15.9}}, "structure": {"cell": {"a": 7.107, "b": 7.893, "c": 9.412, "beta": 101.03}, "sites": [["Mn", "4a", 0, 0, 0], ["H", "8f", 0.2016, 0.2947, 0.1417], ["P", "8f", 0.1686, 0.3774, 0.687], ["O", "4e", 0, 0.5303, 0.25], ["O", "8f", 0.0935, 0.2246, 0.6033], ["O", "8f", 0.1807, 0.1745, 0.1725], ["O", "8f", 0.2439, 0.0158, 0.8889]], "relaxed_in": "r²SCAN+U (U = 1.7 eV on Mn)", "starting_structure": "a calculated one from the Materials Project"}, "ground_state": {"method": "r²SCAN+U", "program": "our DFT code", "energy_above_hull_meV_per_atom": 0, "magnetic_order": "antiferromagnetic"}, "run_times": {"this_property": ["Our DFT code, r²SCAN+U single point with Bader charges (48 atoms, 72 k-points, spin-polarised): 74 s on 16 vCPUs (AMD EPYC)."]}}